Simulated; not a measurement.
{"material": "amorphous La₀.₇Ga₀.₃O₁.₅ on 4H-SiC", "family": "amorphous insulators on GaN and silicon carbide", "design": {"channel": "4H-SiC", "host": "La", "guest": "Ga", "share": 0.3, "nitrogen": 0}, "what": "one periodic stack of partly crystallised La₀.₇Ga₀.₃O₁.₅ and 4H-SiC(0001), with two interfaces", "formula": "Ga11La25C120H24O66Si120", "method": "Quenched from the melt with the learned potential PET-MAD, and partly relaxed in r²SCAN with the channel's inner planes held. The barriers use this stack's line-up, HSE06 edges for the channel, and dielectric-dependent PBE0 edges for the vibrating glass. The channel is two mirrored halves, whose backs are capped with hydrogen and face each other across a gap.", "check_against_measurements": {"summary": "Barriers for holes were compared with 18 photoemission values from three groups, mostly of simple oxides on GaN. A change of insulator within one group's values was 0.63 eV off, against 1.03 eV for predicting no change, but among the metal oxides alone it was hardly better than predicting no change. Barriers for electrons failed the same check (1.6 eV off, no better than no change), and oxynitrides, the interface's own dipole and the other properties are unchecked.", "properties": {"barrier for holes": {"bar": "missed, with an error in a change of 0.63 eV, where 0.5 was allowed and predicting no change gives 1.03", "least_change_taken_as_resolved": "0.65 eV"}}, "failed": {"barrier for electrons": "an error in a change of 1.63 eV, against a bar of 0.50 and 1.60 for predicting no change"}}, "known_limit": "Against 12 measured cases on GaN and SiC, ten of this method's conduction edges were within about 0.8 eV, as often high as low. MgO's was about 3 eV too low, and that of an oxide of Al and Ti 1.5 eV too high. So a change in the barrier for electrons between insulators was no better than predicting none.", "caveats": ["By our own rule, a cell is partly crystallised if its cations' strongest Bragg peak is over half a perfect crystal's. Glassy ones have 0.15 to 0.4 of it, and some lie between.", "The hybrid's gaps of these glasses can miss those of real films by about 2 eV either way. Silica's is 9.9 eV against a measured 8.9 (Afanas'ev and Stesmans, 2000), and MgO's barriers on GaN are 2.3 eV for holes and 0.1 for electrons, against a measured 1.2 and 2.8 (Supardan and colleagues, 2019)."], "quench_ps": 13.8, "partly_crystallised": true, "strongest_bragg_peak_of_the_cations": 0.574, "barriers_ev": {"electrons": -0.391, "holes": 2.56}, "r2scan_gap_at_one_k_point_ev": 2.084, "largest_force_left_ev_angstrom": 0.099, "structure_from_learned_potential": {"lattice_angstrom": [[9.228, 5.328, 0.0], [-9.228, 5.328, 0.0], [0.0, 0.0, 45.532]], "sites_fractional": [["Si", 0.0012, 0.5008, 0.6004], ["Si", 0.1721, 0.8314, 0.6007], ["Si", 0.0005, 0.0025, 0.6015], ["Si", 0.1678, 0.3315, 0.6006], ["Si", 0.3374, 0.6693, 0.6016], ["Si", 0.3282, 0.1611, 0.6018], ["Si", 0.502, 0.502, 0.6029], ["Si", 0.6688, 0.839, 0.6024], ["Si", 0.5008, 0.0033, 0.6025], ["Si", 0.6647, 0.3322, 0.6026], ["Si", 0.8345, 0.6688, 0.6037], ["Si", 0.8327, 0.1666, 0.6009], ["C", 0.1689, 0.6643, 0.5871], ["C", 0.3353, 0.0001, 0.5875], ["C", 0.1661, 0.1663, 0.5873], ["C", 0.3351, 0.5006, 0.5883], ["C", 0.5015, 0.836, 0.5885], ["C", 0.4981, 0.3325, 0.589], ["C", 0.6684, 0.6698, 0.5894], ["C", 0.8341, 0.0011, 0.5876], ["C", 0.6671, 0.1683, 0.5879], ["C", 0.8328, 0.5009, 0.5891], ["C", 0.002, 0.834, 0.5889], ["C", 0.0006, 0.3331, 0.5877], ["Si", 0.1672, 0.6662, 0.5461], ["Si", 0.334, 0.0003, 0.5464], ["Si", 0.1666, 0.1665, 0.5462], ["Si", 0.3338, 0.5001, 0.5466], ["Si", 0.5002, 0.8338, 0.5468], ["Si", 0.4996, 0.3331, 0.5471], ["Si", 0.6671, 0.6674, 0.5472], ["Si", 0.8332, 0.9998, 0.5464], ["Si", 0.6663, 0.1669, 0.5466], ["Si", 0.8329, 0.5003, 0.5469], ["Si", 0.9999, 0.8333, 0.547], ["Si", 0.0, 0.3332, 0.5462], ["C", 0.1667, 0.5, 0.5329], ["C", 0.3333, 0.8333, 0.5329], ["C", 0.1667, 1.0, 0.5329], ["C", 0.3333, 0.3333, 0.5329], ["C", 0.5, 0.6667, 0.5329], ["C", 0.5, 0.1667, 0.5329], ["C", 0.6667, 0.5, 0.5329], ["C", 0.8333, 0.8333, 0.5329], ["C", 0.6667, 1.0, 0.5329], ["C", 0.8333, 0.3333, 0.5329], ["C", 0.0, 0.6667, 0.5329], ["C", 0.0, 0.1667, 0.5329], ["Si", 0.1667, 0.5, 0.4913], ["Si", 0.3333, 0.8333, 0.4913], ["Si", 0.1667, 1.0, 0.4913], ["Si", 0.3333, 0.3333, 0.4913], ["Si", 0.5, 0.6667, 0.4913], ["Si", 0.5, 0.1667, 0.4913], ["Si", 0.6667, 0.5, 0.4913], ["Si", 0.8333, 0.8333, 0.4913], ["Si", 0.6667, 1.0, 0.4913], ["Si", 0.8333, 0.3333, 0.4913], ["Si", 0.0, 0.6667, 0.4913], ["Si", 0.0, 0.1667, 0.4913], ["C", 0.1667, 0.6667, 0.4774], ["C", 0.3333, 0.0, 0.4774], ["C", 0.1667, 0.1667, 0.4774], ["C", 0.3333, 0.5, 0.4774], ["C", 0.5, 0.8333, 0.4774], ["C", 0.5, 0.3333, 0.4774], ["C", 0.6667, 0.6667, 0.4774], ["C", 0.8333, 0.0, 0.4774], ["C", 0.6667, 0.1667, 0.4774], ["C", 0.8333, 0.5, 0.4774], ["C", 0.0, 0.8333, 0.4774], ["C", 0.0, 0.3333, 0.4774], ["Si", 0.1667, 0.6667, 0.436], ["Si", 0.3333, 0.0, 0.436], ["Si", 0.1667, 0.1667, 0.436], ["Si", 0.3333, 0.5, 0.436], ["Si", 0.5, 0.8333, 0.436], ["Si", 0.5, 0.3333, 0.436], ["Si", 0.6667, 0.6667, 0.436], ["Si", 0.8333, 0.0, 0.436], ["Si", 0.6667, 0.1667, 0.436], ["Si", 0.8333, 0.5, 0.436], ["Si", 0.0, 0.8333, 0.436], ["Si", 0.0, 0.3333, 0.436], ["C", 1.0, 0.5, 0.4223], ["C", 0.1667, 0.8333, 0.4223], ["C", 0.0, 0.0, 0.4223], ["C", 0.1667, 0.3333, 0.4223], ["C", 0.3333, 0.6667, 0.4223], ["C", 0.3333, 0.1667, 0.4223], ["C", 0.5, 0.5, 0.4223], ["C", 0.6667, 0.8333, 0.4223], ["C", 0.5, 1.0, 0.4223], ["C", 0.6667, 0.3333, 0.4223], ["C", 0.8333, 0.6667, 0.4223], ["C", 0.8333, 0.1667, 0.4223], ["Si", 1.0, 0.5, 0.3807], ["Si", 0.1667, 0.8333, 0.3807], ["Si", 0.0, 0.0, 0.3807], ["Si", 0.1667, 0.3333, 0.3807], ["Si", 0.3333, 0.6667, 0.3807], ["Si", 0.3333, 0.1667, 0.3807], ["Si", 0.5, 0.5, 0.3807], ["Si", 0.6667, 0.8333, 0.3807], ["Si", 0.5, 1.0, 0.3807], ["Si", 0.6667, 0.3333, 0.3807], ["Si", 0.8333, 0.6667, 0.3807], ["Si", 0.8333, 0.1667, 0.3807], ["C", 0.1667, 0.6667, 0.3668], ["C", 0.3333, 0.0, 0.3668], ["C", 0.1667, 0.1667, 0.3668], ["C", 0.3333, 0.5, 0.3668], ["C", 0.5, 0.8333, 0.3668], ["C", 0.5, 0.3333, 0.3668], ["C", 0.6667, 0.6667, 0.3668], ["C", 0.8333, 0.0, 0.3668], ["C", 0.6667, 0.1667, 0.3668], ["C", 0.8333, 0.5, 0.3668], ["C", 0.0, 0.8333, 0.3668], ["C", 0.0, 0.3333, 0.3668], ["H", 0.1667, 0.6667, 0.3433], ["H", 0.3333, 0.0, 0.3433], ["H", 0.1667, 0.1667, 0.3433], ["H", 0.3333, 0.5, 0.3433], ["H", 0.5, 0.8333, 0.3433], ["H", 0.5, 0.3333, 0.3433], ["H", 0.6667, 0.6667, 0.3433], ["H", 0.8333, 0.0, 0.3433], ["H", 0.6667, 0.1667, 0.3433], ["H", 0.8333, 0.5, 0.3433], ["H", 0.0, 0.8333, 0.3433], ["H", 0.0, 0.3333, 0.3433], ["Si", 0.9969, 0.4989, 0.9987], ["Si", 0.1702, 0.8326, 0.9986], ["Si", 0.0034, 0.0062, 0.9979], ["Si", 0.1685, 0.3391, 0.9994], ["Si", 0.3362, 0.6693, 0.9996], ["Si", 0.3388, 0.1668, 0.0003], ["Si", 0.4996, 0.4979, 0.9993], ["Si", 0.6714, 0.8392, 0.9994], ["Si", 0.5028, 0.9982, 0.0021], ["Si", 0.663, 0.3306, 0.0022], ["Si", 0.8312, 0.6658, 0.998], ["Si", 0.8361, 0.1719, 0.0013], ["C", 0.1666, 0.666, 0.0128], ["C", 0.334, 0.9981, 0.0139], ["C", 0.1704, 0.1699, 0.0123], ["C", 0.3357, 0.5029, 0.0133], ["C", 0.5023, 0.8329, 0.0142], ["C", 0.4992, 0.3337, 0.0149], ["C", 0.6672, 0.668, 0.0126], ["C", 0.8378, 0.0035, 0.0136], ["C", 0.6663, 0.166, 0.0151], ["C", 0.8319, 0.5004, 0.0132], ["C", 0.0017, 0.8349, 0.0111], ["C", 0.0029, 0.3377, 0.0142], ["Si", 0.1665, 0.6664, 0.0548], ["Si", 0.333, 0.9993, 0.0555], ["Si", 0.167, 0.1672, 0.0547], ["Si", 0.3337, 0.5006, 0.055], ["Si", 0.5004, 0.8328, 0.0556], ["Si", 0.4995, 0.3336, 0.0558], ["Si", 0.6668, 0.6668, 0.0546], ["Si", 0.8344, 0.0004, 0.0551], ["Si", 0.6665, 0.1664, 0.056], ["Si", 0.8333, 0.5005, 0.055], ["Si", 0.0002, 0.8336, 0.0542], ["Si", 0.0009, 0.3345, 0.0553], ["C", 0.1667, 0.5, 0.069], ["C", 0.3333, 0.8333, 0.069], ["C", 0.1667, 1.0, 0.069], ["C", 0.3333, 0.3333, 0.069], ["C", 0.5, 0.6667, 0.069], ["C", 0.5, 0.1667, 0.069], ["C", 0.6667, 0.5, 0.069], ["C", 0.8333, 0.8333, 0.069], ["C", 0.6667, 1.0, 0.069], ["C", 0.8333, 0.3333, 0.069], ["C", 0.0, 0.6667, 0.069], ["C", 0.0, 0.1667, 0.069], ["Si", 0.1667, 0.5, 0.1106], ["Si", 0.3333, 0.8333, 0.1106], ["Si", 0.1667, 1.0, 0.1106], ["Si", 0.3333, 0.3333, 0.1106], ["Si", 0.5, 0.6667, 0.1106], ["Si", 0.5, 0.1667, 0.1106], ["Si", 0.6667, 0.5, 0.1106], ["Si", 0.8333, 0.8333, 0.1106], ["Si", 0.6667, 1.0, 0.1106], ["Si", 0.8333, 0.3333, 0.1106], ["Si", 0.0, 0.6667, 0.1106], ["Si", 0.0, 0.1667, 0.1106], ["C", 0.1667, 0.6667, 0.1244], ["C", 0.3333, 0.0, 0.1244], ["C", 0.1667, 0.1667, 0.1244], ["C", 0.3333, 0.5, 0.1244], ["C", 0.5, 0.8333, 0.1244], ["C", 0.5, 0.3333, 0.1244], ["C", 0.6667, 0.6667, 0.1244], ["C", 0.8333, 0.0, 0.1244], ["C", 0.6667, 0.1667, 0.1244], ["C", 0.8333, 0.5, 0.1244], ["C", 0.0, 0.8333, 0.1244], ["C", 0.0, 0.3333, 0.1244], ["Si", 0.1667, 0.6667, 0.1659], ["Si", 0.3333, 0.0, 0.1659], ["Si", 0.1667, 0.1667, 0.1659], ["Si", 0.3333, 0.5, 0.1659], ["Si", 0.5, 0.8333, 0.1659], ["Si", 0.5, 0.3333, 0.1659], ["Si", 0.6667, 0.6667, 0.1659], ["Si", 0.8333, 0.0, 0.1659], ["Si", 0.6667, 0.1667, 0.1659], ["Si", 0.8333, 0.5, 0.1659], ["Si", 0.0, 0.8333, 0.1659], ["Si", 0.0, 0.3333, 0.1659], ["C", 1.0, 0.5, 0.1796], ["C", 0.1667, 0.8333, 0.1796], ["C", 0.0, 0.0, 0.1796], ["C", 0.1667, 0.3333, 0.1796], ["C", 0.3333, 0.6667, 0.1796], ["C", 0.3333, 0.1667, 0.1796], ["C", 0.5, 0.5, 0.1796], ["C", 0.6667, 0.8333, 0.1796], ["C", 0.5, 1.0, 0.1796], ["C", 0.6667, 0.3333, 0.1796], ["C", 0.8333, 0.6667, 0.1796], ["C", 0.8333, 0.1667, 0.1796], ["Si", 1.0, 0.5, 0.2212], ["Si", 0.1667, 0.8333, 0.2212], ["Si", 0.0, 0.0, 0.2212], ["Si", 0.1667, 0.3333, 0.2212], ["Si", 0.3333, 0.6667, 0.2212], ["Si", 0.3333, 0.1667, 0.2212], ["Si", 0.5, 0.5, 0.2212], ["Si", 0.6667, 0.8333, 0.2212], ["Si", 0.5, 1.0, 0.2212], ["Si", 0.6667, 0.3333, 0.2212], ["Si", 0.8333, 0.6667, 0.2212], ["Si", 0.8333, 0.1667, 0.2212], ["C", 0.1667, 0.6667, 0.235], ["C", 0.3333, 0.0, 0.235], ["C", 0.1667, 0.1667, 0.235], ["C", 0.3333, 0.5, 0.235], ["C", 0.5, 0.8333, 0.235], ["C", 0.5, 0.3333, 0.235], ["C", 0.6667, 0.6667, 0.235], ["C", 0.8333, 0.0, 0.235], ["C", 0.6667, 0.1667, 0.235], ["C", 0.8333, 0.5, 0.235], ["C", 0.0, 0.8333, 0.235], ["C", 0.0, 0.3333, 0.235], ["H", 0.1667, 0.6667, 0.2585], ["H", 0.3333, 0.0, 0.2585], ["H", 0.1667, 0.1667, 0.2585], ["H", 0.3333, 0.5, 0.2585], ["H", 0.5, 0.8333, 0.2585], ["H", 0.5, 0.3333, 0.2585], ["H", 0.6667, 0.6667, 0.2585], ["H", 0.8333, 0.0, 0.2585], ["H", 0.6667, 0.1667, 0.2585], ["H", 0.8333, 0.5, 0.2585], ["H", 0.0, 0.8333, 0.2585], ["H", 0.0, 0.3333, 0.2585], ["La", 0.8309, 0.4062, 0.6752], ["O", 0.403, 0.9193, 0.7503], ["O", 0.6612, 0.3308, 0.6388], ["O", 0.1834, 0.8202, 0.6357], ["La", 0.2436, 0.2384, 0.9299], ["O", 0.7756, 0.8119, 0.9069], ["O", 0.3376, 0.6633, 0.6383], ["La", 0.4936, 0.5795, 0.8064], ["O", 0.5036, 0.9936, 0.9652], ["O", 0.0109, 0.4989, 0.637], ["O", 0.7054, 0.805, 0.8026], ["O", 0.0887, 0.0446, 0.8941], ["La", 0.8977, 0.7417, 0.7893], ["O", 0.6008, 0.3701, 0.8869], ["Ga", 0.8642, 0.8968, 0.7336], ["O", 0.386, 0.026, 0.9155], ["Ga", 0.4124, 0.244, 0.8085], ["O", 0.7683, 0.1636, 0.6887], ["O", 0.2508, 0.8479, 0.8516], ["O", 0.0249, 0.6086, 0.7942], ["Ga", 0.3498, 0.8624, 0.9402], ["O", 0.2293, 0.5457, 0.746], ["O", 0.6699, 0.075, 0.7912], ["La", 0.836, 0.075, 0.9274], ["O", 0.9543, 0.072, 0.8165], ["O", 0.3745, 0.4468, 0.9022], ["La", 0.0292, 0.2839, 0.8568], ["O", 0.3869, 0.3422, 0.7769], ["O", 0.8285, 0.1619, 0.637], ["La", 0.7563, 0.8579, 0.8579], ["O", 0.8359, 0.1871, 0.9665], ["La", 0.6488, 0.0946, 0.7341], ["O", 0.059, 0.3615, 0.7971], ["La", 0.6093, 0.4474, 0.7408], ["O", 0.3089, 0.1453, 0.6372], ["O", 0.1299, 0.4657, 0.6897], ["La", 0.6402, 0.6884, 0.6768], ["O", 0.5205, 0.8708, 0.8505], ["Ga", 0.1598, 0.5518, 0.7841], ["O", 0.689, 0.2038, 0.9184], ["La", 0.7928, 0.3473, 0.7978], ["O", 0.756, 0.3373, 0.7461], ["La", 0.3228, 0.7504, 0.7102], ["O", 0.1896, 0.5607, 0.8661], ["La", 0.9999, 0.8412, 0.928], ["O", 0.426, 0.5003, 0.7035], ["O", 0.1511, 0.2291, 0.7216], ["La", 0.4548, 0.305, 0.67], ["O", 0.3428, 0.6832, 0.9631], ["O", 0.2612, 0.0563, 0.798], ["Ga", 0.787, 0.9969, 0.7929], ["O", 0.9966, 0.6306, 0.9051], ["O", 0.9557, 0.8052, 0.8405], ["La", 0.2713, 0.0369, 0.7402], ["O", 0.9864, 0.4982, 0.9627], ["O", 0.6755, 0.853, 0.9637], ["O", 0.3746, 0.7553, 0.9097], ["O", 0.8843, 0.919, 0.6937], ["La", 0.1722, 0.015, 0.8513], ["Ga", 0.3454, 0.7525, 0.8691], ["La", 0.1115, 0.1971, 0.7755], ["O", 0.5585, 0.8794, 0.6934], ["O", 0.7395, 0.706, 0.741], ["O", 0.8375, 0.6734, 0.6399], ["O", 0.6963, 0.5104, 0.7918], ["O", 0.6922, 0.4956, 0.6912], ["O", 0.5075, 0.0117, 0.6384], ["Ga", 0.2422, 0.4262, 0.7179], ["O", 0.4934, 0.4865, 0.9634], ["Ga", 0.1792, 0.5037, 0.6512], ["Ga", 0.4795, 0.4282, 0.8719], ["O", 0.8615, 0.3608, 0.8487], ["O", 0.1637, 0.3328, 0.6374], ["La", 0.7797, 0.4581, 0.9283], ["O", 0.3564, 0.1626, 0.9643], ["La", 0.5476, 0.6679, 0.931], ["O", 0.0473, 0.2904, 0.9071], ["O", 0.8043, 0.0887, 0.8732], ["Ga", 0.6467, 0.0054, 0.6601], ["La", 0.9864, 0.1581, 0.6748], ["O", 0.1826, 0.832, 0.9616], ["O", 0.028, 0.9401, 0.7557], ["La", 0.623, 0.1562, 0.8709], ["La", 0.0092, 0.6183, 0.8547], ["O", 0.6451, 0.3168, 0.9664], ["O", 0.8262, 0.6607, 0.9615], ["O", 0.0022, 0.0125, 0.6375], ["O", 0.188, 0.856, 0.7058], ["O", 0.5464, 0.1998, 0.8214], ["O", 0.0106, 0.0189, 0.9614], ["O", 0.4769, 0.2027, 0.7157], ["La", 0.4194, 0.9207, 0.8059], ["La", 0.0462, 0.8512, 0.6658], ["O", 0.3454, 0.3051, 0.841], ["O", 0.5713, 0.6052, 0.853], ["O", 0.1721, 0.3526, 0.9635], ["O", 0.8405, 0.0395, 0.7527], ["La", 0.15, 0.517, 0.9269], ["Ga", 0.5208, 0.152, 0.9436], ["O", 0.3378, 0.6728, 0.8007], ["O", 0.5065, 0.5072, 0.6389], ["O", 0.6716, 0.8572, 0.6387]]}, "structure_after_r2scan": {"lattice_angstrom": [[9.228, 5.328, 0.0], [-9.228, 5.328, 0.0], [0.0, 0.0, 45.532]], "sites_fractional": [["Si", 0.0005, 0.5004, 0.6005], ["Si", 0.1719, 0.8307, 0.6007], ["Si", 0.9996, 0.0018, 0.6016], ["Si", 0.1665, 0.3304, 0.6006], ["Si", 0.3363, 0.6682, 0.6018], ["Si", 0.3269, 0.1601, 0.6019], ["Si", 0.5005, 0.5007, 0.603], ["Si", 0.6677, 0.8379, 0.6024], ["Si", 0.4998, 0.002, 0.6026], ["Si", 0.6637, 0.3306, 0.6025], ["Si", 0.8332, 0.6676, 0.6038], ["Si", 0.8318, 0.1658, 0.6011], ["C", 0.1681, 0.6639, 0.5871], ["C", 0.3346, 0.9997, 0.5876], ["C", 0.1652, 0.1656, 0.5874], ["C", 0.334, 0.4995, 0.5885], ["C", 0.5004, 0.8349, 0.5886], ["C", 0.4974, 0.3317, 0.5892], ["C", 0.6673, 0.6688, 0.5895], ["C", 0.8333, 0.0003, 0.5877], ["C", 0.6663, 0.1671, 0.588], ["C", 0.832, 0.5, 0.5893], ["C", 0.0013, 0.8333, 0.5891], ["C", 0.9998, 0.3327, 0.5879], ["Si", 0.1672, 0.666, 0.5462], ["Si", 0.334, 0.0002, 0.5465], ["Si", 0.1664, 0.1664, 0.5463], ["Si", 0.3336, 0.4999, 0.5468], ["Si", 0.4999, 0.8335, 0.5469], ["Si", 0.4992, 0.3328, 0.5472], ["Si", 0.6669, 0.6672, 0.5473], ["Si", 0.8331, 0.9997, 0.5465], ["Si", 0.6662, 0.1666, 0.5467], ["Si", 0.8328, 0.5001, 0.547], ["Si", 0.9999, 0.8332, 0.5471], ["Si", 0.9998, 0.333, 0.5464], ["C", 0.1667, 0.5, 0.5329], ["C", 0.3333, 0.8333, 0.5329], ["C", 0.1667, 1.0, 0.5329], ["C", 0.3333, 0.3333, 0.5329], ["C", 0.5, 0.6667, 0.5329], ["C", 0.5, 0.1667, 0.5329], ["C", 0.6667, 0.5, 0.5329], ["C", 0.8333, 0.8333, 0.5329], ["C", 0.6667, 1.0, 0.5329], ["C", 0.8333, 0.3333, 0.5329], ["C", 0.0, 0.6667, 0.5329], ["C", 0.0, 0.1667, 0.5329], ["Si", 0.1667, 0.5, 0.4913], ["Si", 0.3333, 0.8333, 0.4913], ["Si", 0.1667, 1.0, 0.4913], ["Si", 0.3333, 0.3333, 0.4913], ["Si", 0.5, 0.6667, 0.4913], ["Si", 0.5, 0.1667, 0.4913], ["Si", 0.6667, 0.5, 0.4913], ["Si", 0.8333, 0.8333, 0.4913], ["Si", 0.6667, 1.0, 0.4913], ["Si", 0.8333, 0.3333, 0.4913], ["Si", 0.0, 0.6667, 0.4913], ["Si", 0.0, 0.1667, 0.4913], ["C", 0.1667, 0.6667, 0.4774], ["C", 0.3333, 0.0, 0.4774], ["C", 0.1667, 0.1667, 0.4774], ["C", 0.3333, 0.5, 0.4774], ["C", 0.5, 0.8333, 0.4774], ["C", 0.5, 0.3333, 0.4774], ["C", 0.6667, 0.6667, 0.4774], ["C", 0.8333, 0.0, 0.4774], ["C", 0.6667, 0.1667, 0.4774], ["C", 0.8333, 0.5, 0.4774], ["C", 0.0, 0.8333, 0.4774], ["C", 0.0, 0.3333, 0.4774], ["Si", 0.1667, 0.6667, 0.436], ["Si", 0.3333, 0.0, 0.436], ["Si", 0.1667, 0.1667, 0.436], ["Si", 0.3333, 0.5, 0.436], ["Si", 0.5, 0.8333, 0.436], ["Si", 0.5, 0.3333, 0.436], ["Si", 0.6667, 0.6667, 0.436], ["Si", 0.8333, 0.0, 0.436], ["Si", 0.6667, 0.1667, 0.436], ["Si", 0.8333, 0.5, 0.436], ["Si", 0.0, 0.8333, 0.436], ["Si", 0.0, 0.3333, 0.436], ["C", 1.0, 0.5, 0.4223], ["C", 0.1667, 0.8333, 0.4223], ["C", 0.0, 0.0, 0.4223], ["C", 0.1667, 0.3333, 0.4223], ["C", 0.3333, 0.6667, 0.4223], ["C", 0.3333, 0.1667, 0.4223], ["C", 0.5, 0.5, 0.4223], ["C", 0.6667, 0.8333, 0.4223], ["C", 0.5, 1.0, 0.4223], ["C", 0.6667, 0.3333, 0.4223], ["C", 0.8333, 0.6667, 0.4223], ["C", 0.8333, 0.1667, 0.4223], ["Si", 1.0, 0.5, 0.3807], ["Si", 0.1667, 0.8333, 0.3807], ["Si", 0.0, 0.0, 0.3807], ["Si", 0.1667, 0.3333, 0.3807], ["Si", 0.3333, 0.6667, 0.3807], ["Si", 0.3333, 0.1667, 0.3807], ["Si", 0.5, 0.5, 0.3807], ["Si", 0.6667, 0.8333, 0.3807], ["Si", 0.5, 1.0, 0.3807], ["Si", 0.6667, 0.3333, 0.3807], ["Si", 0.8333, 0.6667, 0.3807], ["Si", 0.8333, 0.1667, 0.3807], ["C", 0.1667, 0.6667, 0.3668], ["C", 0.3333, 0.0, 0.3668], ["C", 0.1667, 0.1667, 0.3668], ["C", 0.3333, 0.5, 0.3668], ["C", 0.5, 0.8333, 0.3668], ["C", 0.5, 0.3333, 0.3668], ["C", 0.6667, 0.6667, 0.3668], ["C", 0.8333, 0.0, 0.3668], ["C", 0.6667, 0.1667, 0.3668], ["C", 0.8333, 0.5, 0.3668], ["C", 0.0, 0.8333, 0.3668], ["C", 0.0, 0.3333, 0.3668], ["H", 0.1667, 0.6667, 0.3433], ["H", 0.3333, 0.0, 0.3433], ["H", 0.1667, 0.1667, 0.3433], ["H", 0.3333, 0.5, 0.3433], ["H", 0.5, 0.8333, 0.3433], ["H", 0.5, 0.3333, 0.3433], ["H", 0.6667, 0.6667, 0.3433], ["H", 0.8333, 0.0, 0.3433], ["H", 0.6667, 0.1667, 0.3433], ["H", 0.8333, 0.5, 0.3433], ["H", 0.0, 0.8333, 0.3433], ["H", 0.0, 0.3333, 0.3433], ["Si", 0.9962, 0.4981, 0.9989], ["Si", 0.1692, 0.8321, 0.9989], ["Si", 0.0021, 0.005, 0.9982], ["Si", 0.1677, 0.3383, 0.9995], ["Si", 0.3346, 0.6682, 0.9999], ["Si", 0.3381, 0.1666, 0.0004], ["Si", 0.4993, 0.4976, 0.9997], ["Si", 0.6697, 0.8379, 0.9997], ["Si", 0.5018, 0.9977, 0.0023], ["Si", 0.6624, 0.3297, 0.0024], ["Si", 0.8301, 0.6647, 0.9983], ["Si", 0.8352, 0.1707, 0.0015], ["C", 0.1656, 0.6655, 0.013], ["C", 0.3334, 0.998, 0.014], ["C", 0.1696, 0.1692, 0.0123], ["C", 0.3348, 0.5021, 0.0135], ["C", 0.5011, 0.8323, 0.0143], ["C", 0.4989, 0.3333, 0.015], ["C", 0.6668, 0.6676, 0.0128], ["C", 0.8365, 0.0023, 0.0137], ["C", 0.6659, 0.1653, 0.0152], ["C", 0.8313, 0.4995, 0.0133], ["C", 0.0008, 0.8342, 0.0112], ["C", 0.0021, 0.3366, 0.0142], ["Si", 0.1662, 0.6661, 0.0548], ["Si", 0.3328, 0.9993, 0.0554], ["Si", 0.167, 0.1671, 0.0546], ["Si", 0.3335, 0.5005, 0.055], ["Si", 0.5002, 0.8327, 0.0555], ["Si", 0.4994, 0.3335, 0.0558], ["Si", 0.6667, 0.6667, 0.0547], ["Si", 0.8342, 0.0001, 0.0551], ["Si", 0.6664, 0.1661, 0.056], ["Si", 0.833, 0.5001, 0.055], ["Si", 1.0, 0.8334, 0.0542], ["Si", 0.0008, 0.3344, 0.0553], ["C", 0.1667, 0.5, 0.069], ["C", 0.3333, 0.8333, 0.069], ["C", 0.1667, 1.0, 0.069], ["C", 0.3333, 0.3333, 0.069], ["C", 0.5, 0.6667, 0.069], ["C", 0.5, 0.1667, 0.069], ["C", 0.6667, 0.5, 0.069], ["C", 0.8333, 0.8333, 0.069], ["C", 0.6667, 1.0, 0.069], ["C", 0.8333, 0.3333, 0.069], ["C", 0.0, 0.6667, 0.069], ["C", 0.0, 0.1667, 0.069], ["Si", 0.1667, 0.5, 0.1106], ["Si", 0.3333, 0.8333, 0.1106], ["Si", 0.1667, 1.0, 0.1106], ["Si", 0.3333, 0.3333, 0.1106], ["Si", 0.5, 0.6667, 0.1106], ["Si", 0.5, 0.1667, 0.1106], ["Si", 0.6667, 0.5, 0.1106], ["Si", 0.8333, 0.8333, 0.1106], ["Si", 0.6667, 1.0, 0.1106], ["Si", 0.8333, 0.3333, 0.1106], ["Si", 0.0, 0.6667, 0.1106], ["Si", 0.0, 0.1667, 0.1106], ["C", 0.1667, 0.6667, 0.1244], ["C", 0.3333, 0.0, 0.1244], ["C", 0.1667, 0.1667, 0.1244], ["C", 0.3333, 0.5, 0.1244], ["C", 0.5, 0.8333, 0.1244], ["C", 0.5, 0.3333, 0.1244], ["C", 0.6667, 0.6667, 0.1244], ["C", 0.8333, 0.0, 0.1244], ["C", 0.6667, 0.1667, 0.1244], ["C", 0.8333, 0.5, 0.1244], ["C", 0.0, 0.8333, 0.1244], ["C", 0.0, 0.3333, 0.1244], ["Si", 0.1667, 0.6667, 0.1659], ["Si", 0.3333, 0.0, 0.1659], ["Si", 0.1667, 0.1667, 0.1659], ["Si", 0.3333, 0.5, 0.1659], ["Si", 0.5, 0.8333, 0.1659], ["Si", 0.5, 0.3333, 0.1659], ["Si", 0.6667, 0.6667, 0.1659], ["Si", 0.8333, 0.0, 0.1659], ["Si", 0.6667, 0.1667, 0.1659], ["Si", 0.8333, 0.5, 0.1659], ["Si", 0.0, 0.8333, 0.1659], ["Si", 0.0, 0.3333, 0.1659], ["C", 1.0, 0.5, 0.1796], ["C", 0.1667, 0.8333, 0.1796], ["C", 0.0, 0.0, 0.1796], ["C", 0.1667, 0.3333, 0.1796], ["C", 0.3333, 0.6667, 0.1796], ["C", 0.3333, 0.1667, 0.1796], ["C", 0.5, 0.5, 0.1796], ["C", 0.6667, 0.8333, 0.1796], ["C", 0.5, 1.0, 0.1796], ["C", 0.6667, 0.3333, 0.1796], ["C", 0.8333, 0.6667, 0.1796], ["C", 0.8333, 0.1667, 0.1796], ["Si", 1.0, 0.5, 0.2212], ["Si", 0.1667, 0.8333, 0.2212], ["Si", 0.0, 0.0, 0.2212], ["Si", 0.1667, 0.3333, 0.2212], ["Si", 0.3333, 0.6667, 0.2212], ["Si", 0.3333, 0.1667, 0.2212], ["Si", 0.5, 0.5, 0.2212], ["Si", 0.6667, 0.8333, 0.2212], ["Si", 0.5, 1.0, 0.2212], ["Si", 0.6667, 0.3333, 0.2212], ["Si", 0.8333, 0.6667, 0.2212], ["Si", 0.8333, 0.1667, 0.2212], ["C", 0.1667, 0.6667, 0.235], ["C", 0.3333, 0.0, 0.235], ["C", 0.1667, 0.1667, 0.235], ["C", 0.3333, 0.5, 0.235], ["C", 0.5, 0.8333, 0.235], ["C", 0.5, 0.3333, 0.235], ["C", 0.6667, 0.6667, 0.235], ["C", 0.8333, 0.0, 0.235], ["C", 0.6667, 0.1667, 0.235], ["C", 0.8333, 0.5, 0.235], ["C", 0.0, 0.8333, 0.235], ["C", 0.0, 0.3333, 0.235], ["H", 0.1667, 0.6667, 0.2585], ["H", 0.3333, 0.0, 0.2585], ["H", 0.1667, 0.1667, 0.2585], ["H", 0.3333, 0.5, 0.2585], ["H", 0.5, 0.8333, 0.2585], ["H", 0.5, 0.3333, 0.2585], ["H", 0.6667, 0.6667, 0.2585], ["H", 0.8333, 0.0, 0.2585], ["H", 0.6667, 0.1667, 0.2585], ["H", 0.8333, 0.5, 0.2585], ["H", 0.0, 0.8333, 0.2585], ["H", 0.0, 0.3333, 0.2585], ["La", 0.8286, 0.3998, 0.6745], ["O", 0.3997, 0.9135, 0.7509], ["O", 0.6586, 0.3277, 0.6388], ["O", 0.1834, 0.8192, 0.6358], ["La", 0.2377, 0.2312, 0.9302], ["O", 0.7683, 0.8041, 0.907], ["O", 0.3358, 0.6607, 0.6385], ["La", 0.4807, 0.5713, 0.8066], ["O", 0.5013, 0.9922, 0.9655], ["O", 0.0104, 0.4993, 0.6373], ["O", 0.6927, 0.7976, 0.8028], ["O", 0.0884, 0.0396, 0.8944], ["La", 0.8854, 0.7325, 0.7892], ["O", 0.5874, 0.3638, 0.8888], ["Ga", 0.8593, 0.8915, 0.7335], ["O", 0.3853, 0.0223, 0.9157], ["Ga", 0.4037, 0.2361, 0.8089], ["O", 0.7641, 0.1572, 0.6892], ["O", 0.2432, 0.8455, 0.8519], ["O", 0.0141, 0.5997, 0.7947], ["Ga", 0.3467, 0.859, 0.9408], ["O", 0.2219, 0.5307, 0.747], ["O", 0.6655, 0.0705, 0.792], ["La", 0.8304, 0.0687, 0.928], ["O", 0.9498, 0.0635, 0.8162], ["O", 0.3653, 0.4425, 0.9031], ["La", 0.0194, 0.276, 0.8573], ["O", 0.3777, 0.3358, 0.7778], ["O", 0.8264, 0.1608, 0.6373], ["La", 0.7446, 0.8482, 0.8582], ["O", 0.8355, 0.1839, 0.9666], ["La", 0.6426, 0.0907, 0.7342], ["O", 0.0501, 0.3539, 0.7981], ["La", 0.6014, 0.4414, 0.7408], ["O", 0.3071, 0.1447, 0.6375], ["O", 0.1277, 0.4613, 0.6898], ["La", 0.6397, 0.6851, 0.6762], ["O", 0.5116, 0.8678, 0.8512], ["Ga", 0.1491, 0.5434, 0.7845], ["O", 0.6855, 0.1995, 0.9189], ["La", 0.7826, 0.3396, 0.7986], ["O", 0.7433, 0.3281, 0.7477], ["La", 0.3216, 0.7424, 0.7114], ["O", 0.1832, 0.5573, 0.8665], ["La", 0.9964, 0.8365, 0.9286], ["O", 0.425, 0.4979, 0.7041], ["O", 0.1492, 0.2208, 0.7207], ["La", 0.4547, 0.3022, 0.6697], ["O", 0.3399, 0.6813, 0.9633], ["O", 0.2581, 0.0482, 0.7976], ["Ga", 0.7804, 0.9897, 0.7929], ["O", 0.9898, 0.6257, 0.9052], ["O", 0.9407, 0.7932, 0.8406], ["La", 0.2627, 0.026, 0.7401], ["O", 0.9861, 0.4979, 0.963], ["O", 0.6728, 0.8493, 0.9638], ["O", 0.3676, 0.7516, 0.91], ["O", 0.8819, 0.9142, 0.6939], ["La", 0.1568, 0.0065, 0.8499], ["Ga", 0.3366, 0.7499, 0.8695], ["La", 0.1029, 0.1938, 0.7748], ["O", 0.5538, 0.8727, 0.6933], ["O", 0.7339, 0.7011, 0.7415], ["O", 0.8354, 0.6721, 0.6402], ["O", 0.6854, 0.5018, 0.7923], ["O", 0.6932, 0.492, 0.6918], ["O", 0.5054, 0.0097, 0.6385], ["Ga", 0.2387, 0.4184, 0.7174], ["O", 0.4949, 0.4879, 0.9638], ["Ga", 0.1774, 0.5014, 0.6512], ["Ga", 0.4671, 0.4206, 0.8725], ["O", 0.8521, 0.3548, 0.8499], ["O", 0.1617, 0.3305, 0.6376], ["La", 0.7743, 0.4553, 0.9287], ["O", 0.3553, 0.1624, 0.9643], ["La", 0.5402, 0.6636, 0.9316], ["O", 0.0402, 0.2835, 0.9073], ["O", 0.7959, 0.0795, 0.8736], ["Ga", 0.6428, 0.0004, 0.6601], ["La", 0.9839, 0.1539, 0.6742], ["O", 0.1805, 0.8322, 0.9619], ["O", 0.0205, 0.9347, 0.7564], ["La", 0.6132, 0.1497, 0.8719], ["La", 0.0018, 0.6118, 0.8547], ["O", 0.6437, 0.3136, 0.9666], ["O", 0.825, 0.6583, 0.9619], ["O", 0.0007, 0.0103, 0.6377], ["O", 0.1795, 0.8403, 0.7065], ["O", 0.5373, 0.193, 0.8226], ["O", 0.0086, 0.016, 0.9615], ["O", 0.4686, 0.1965, 0.7163], ["La", 0.4145, 0.9167, 0.8061], ["La", 0.0447, 0.8469, 0.6651], ["O", 0.3343, 0.2951, 0.8417], ["O", 0.5573, 0.5965, 0.8532], ["O", 0.1715, 0.3505, 0.9635], ["O", 0.8341, 0.0337, 0.7528], ["La", 0.1462, 0.5121, 0.927], ["Ga", 0.5179, 0.1497, 0.9437], ["O", 0.3255, 0.6659, 0.8014], ["O", 0.5044, 0.5047, 0.6392], ["O", 0.67, 0.8549, 0.6388]]}, "definitions": "The barrier for holes is the channel's valence edge less the insulator's, and that for electrons is the insulator's conduction edge less the channel's. By our own rule, the glass's valence edge passes over one filled level for every 20 anions, which in oxides usually puts it 0.2 to 0.7 eV under the highest, and with nitrogen can put it further. Its conduction edge passes over up to as many empty levels that are spread over fewer than ten atoms.", "run_times": ["r²SCAN and HSE06 on the channel's crystal (8 atoms): 8 s on 16 vCPUs (Intel Xeon).", "melt, quench and vibrations of the glass with PET-MAD, 6 runs (100 atoms): 1,603 to 2,159 s each on 4 vCPUs (AMD EPYC).", "r²SCAN relaxation of the glass in the DFT code, 6 runs (100 atoms): 119 to 457 s each on 16 vCPUs (AMD EPYC, Intel Xeon).", "levels of the glass in the DFT code, once with HSE06 and twice with dielectric-dependent PBE0, 6 runs (100 atoms): 349 to 1,596 s each on 16 vCPUs (AMD EPYC, Intel Xeon).", "melt and quench of the insulator on the channel with PET-MAD, 10 runs (270 atoms): 560 to 1,068 s each on 16 vCPUs (AMD EPYC, Intel Xeon).", "r²SCAN relaxation of the stack in the DFT code, 10 runs (366 atoms): 232 to 871 s each on 16 vCPUs (Intel Xeon)."]}